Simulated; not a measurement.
{"formula": "HgCrIO6", "space_group": "P312", "property": "orbital make-up of the electronic states", "method": {"name": "r²SCAN, with Löwdin's projections of the states", "program": "our DFT code", "known_error": "In our tests on 61 crystals, our DFT code and VASP agreed within 0.05 eV on a centre and 1 point on a share nine times in ten, but another choice of orbitals often changes a share by 10 to 60% of itself, and typically moves a centre by 0.1 eV, or by 0.3 for an early metal's d and 0.7 for a metal's p."}, "notes": ["Our DFT code projects the states on free atoms' orbitals, made orthogonal by Löwdin's method, and our own script averages over energy, so counts and shares are approximate.", "A shell's centre is the mean energy of the middle 80% of its filled states, over all its element's atoms, and its marks are the means around their 10% and 90% points. Its count includes its share of the bonds, so a formally empty shell has one too.", "What a shell has below the lowest energy that is counted, as in the 2s bands of N, O and F, is left out, so its count can be short.", "Energies are from the valence-band top, and states are counted down to −12 eV, or −17 for Hg 5d. A shell may have gaps between its marks, so its centre is a mean and needn't be a level. Weight in a distant band can pull a mark far out, and the centre too.", "The shares of the highest filled and the lowest empty state are means over any states that are degenerate with them. Those within 0.3 eV can differ, since a flatter band nearby can outweigh that state.", "These states are calculated without spin–orbit coupling, which would split Hg 5d and I 5p.", "The remaining notes are on the crystal's structure and ground state.", "r²SCAN can choose the wrong magnetic order, or give one to a crystal that really has none."], "caution": "Some of these results are doubtful; see the notes after them.", "structure": {"cell": {"a": 5.136, "c": 4.945}, "sites": [["Hg", "1a", 0, 0, 0], ["Cr", "1d", "1/3", "2/3", 0.5], ["I", "1f", "2/3", "1/3", 0.5], ["O", "6l", 0.3771, 0.0106, 0.7132]], "relaxed_in": "r²SCAN", "starting_structure": "a calculated one from the Alexandria database"}, "values": {"filled_shells": {"Hg 5d": {"electrons_per_atom": 9.9, "centre_eV": -5.49, "lower_mark_eV": -6.6, "upper_mark_eV": -3.0}, "Cr 3d": {"electrons_per_atom": 4.0, "centre_eV": -2.01, "lower_mark_eV": -5.6, "upper_mark_eV": -0.1}, "I 5p": {"electrons_per_atom": 1.5, "centre_eV": -7.44, "lower_mark_eV": -8.0, "upper_mark_eV": -4.7}, "O 2p": {"electrons_per_atom": 4.9, "centre_eV": -3.77, "lower_mark_eV": -7.1, "upper_mark_eV": -1.8}}, "shares_within_0.3_eV_of_the_valence_band_top_percent": {"Cr 3d": 63, "O 2p": 31, "I 5p": 1, "Hg 5d": 1, "the rest": 4}, "shares_within_0.3_eV_of_the_conduction_band_bottom_percent": {"O 2p": 31, "Cr 3d": 11, "the rest": 57}, "shares_of_the_highest_filled_state_percent": {"Cr 3d": 59, "O 2p": 35, "Hg 5d": 2, "I 5p": 1, "the rest": 3}, "shares_of_the_lowest_empty_state_percent": {"O 2p": 27, "Cr 3d": 15, "the rest": 57}}, "ground_state": {"method": "r²SCAN", "program": "our DFT code", "energy_above_hull_meV_per_atom": 46, "magnetic_order": "antiferromagnetic"}, "notes_on_the_results": {"notes": ["The rest of the states lies in shells that aren't named, such as most elements' outer s, or in no orbital, as between the atoms. At the conduction-band bottom it is so large that the named shells are a poor description. Most metals' empty p shells aren't projected on, so their neighbours' counts and shares take in part of that weight.", "The remaining notes are on the crystal's structure and ground state.", "A non-collinear magnetic order, of which none was calculated, is likely to be lower.", "Without a U, the gap in r²SCAN of a compound with moments on an open d shell can be several times too narrow."]}, "run_times": {"this_property": ["Our DFT code, r²SCAN single point with density of states (18 atoms, 175 k-points, 972-point k-mesh for the density of states, spin-polarised): 2.1 min on 16 vCPUs (Intel Xeon)."]}}